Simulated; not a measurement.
{"formula": "C10H11ClCuN4O", "space_group": "P-1", "property": "refractive index and optical absorption", "method": {"name": "r²SCAN+rVV10 by independent particles, moved to HSE06's gap, without excitons, local fields, phonons or spin–orbit coupling", "program": "dft", "known_error": "We have no test on magnets, and in our tests on 54 other crystals with direct gaps over 1.2 eV, it missed the refractive index measured below the gap by 3% on average."}, "notes": ["The onsets share the error of HSE06's gap. In our tests on nine magnetic oxides of copper, HSE06's gap was always wider than the measured one, by 1.4 eV on average.", "Coordinates of k are in the reciprocal axes of the conventional cell.", "The remaining notes are on the crystal's structure and ground state.", "r²SCAN binds monovalent Cu in halides too weakly against divalent Cu and the metal, by 0.3 to 0.5 eV for each Cu atom in our tests against measurement. So it makes the real CuCl, CuBr and CuI unstable, and halides with less Cu too stable.", "Without a U, the gap in r²SCAN+rVV10 of a compound with moments on an open d shell can be several times too narrow.", "r²SCAN+rVV10 can choose the wrong magnetic order, or give one to a crystal that really has none."], "caution": "Some of these results are doubtful; see the notes after them.", "structure": {"cell": {"a": 8.15, "b": 8.847, "c": 9.267, "alpha": 65.45, "beta": 78.68, "gamma": 66.03}, "sites": [["Cu", "2i", 0.1957, 0.044, 0.3488], ["C", "2i", 0.0154, 0.2192, 0.8435], ["C", "2i", 0.014, 0.869, 0.2367], ["C", "2i", 0.1206, 0.7163, 0.0573], ["C", "2i", 0.1274, 0.6193, 0.7355], ["C", "2i", 0.2803, 0.7442, 0.04], ["C", "2i", 0.2964, 0.8384, 0.1211], ["C", "2i", 0.3127, 0.5638, 0.7114], ["C", "2i", 0.3163, 0.3788, 0.4446], ["C", "2i", 0.3405, 0.7153, 0.5968], ["C", "2i", 0.4984, 0.7484, 0.5098], ["O", "2i", 0.4039, 0.0527, 0.6982], ["N", "2i", 0.0505, 0.7926, 0.6422], ["N", "2i", 0.1666, 0.8984, 0.219], ["N", "2i", 0.1804, 0.8519, 0.5583], ["N", "2i", 0.4569, 0.9001, 0.3918], ["H", "2i", 0.0452, 0.5476, 0.8154], ["H", "2i", 0.0883, 0.08, 0.6833], ["H", "2i", 0.1027, 0.646, -0.0064], ["H", "2i", 0.1436, 0.2341, 0.8298], ["H", "2i", 0.2207, 0.3573, 0.5439], ["H", "2i", 0.2772, 0.3615, 0.3474], ["H", "2i", 0.3108, 0.5158, 0.4013], ["H", "2i", 0.3906, 0.6945, 0.9647], ["H", "2i", 0.4108, 0.4333, 0.7681], ["H", "2i", 0.4166, 0.8686, 0.1071], ["H", "2i", 0.4703, 0.9382, 0.7808], ["Cl", "2i", 0.2827, 0.2473, 0.1229]], "relaxed_in": "r²SCAN+rVV10", "starting_structure": "a measured one from the Crystallography Open Database"}, "values": {"refractive_index_at_long_wavelengths": 1.75, "electronic_permittivity": 3.07, "refractive_index_at_589_nm": 1.79, "refractive_index_at_589_nm_by_polarisation": {"at 23° from c": 1.65, "at 53° from b": 1.76, "at 36° from a": 1.95}, "birefringence_at_long_wavelengths": 0.257, "birefringence_at_589_nm": 0.291, "abbe_number": 26, "onset_of_direct_absorption_at_1_per_μm_eV": 3.43, "onset_above_band_gap_eV": 0.03, "onset_of_direct_absorption_at_10_per_μm_eV": 3.6, "direct_absorption_at_589_nm_per_μm": 0, "efficiency_of_an_ideal_solar_cell_0.5_μm_thick_by_direct_absorption_percent": 0.9}, "ground_state": {"method": "r²SCAN+rVV10", "program": "dft", "energy_above_hull_meV_per_atom": 287, "magnetic_order": "antiferromagnetic"}, "notes_on_the_results": {"notes": ["Every transition is moved up by 1.91 eV, which makes the least direct gap 3.41 eV, as in HSE06. That is also its band gap, to within 0.02 eV.", "The transition across r²SCAN+rVV10's least direct gap, at the zone-boundary point k = (0.5, 0, 0), is forbidden or nearly so: its Kane energy 2|p|²/m is under 0.01 eV. The first transition at that point whose mean Kane energy is 1 eV or more lies 2.40 eV higher.", "Some polarisation reaches 1 per μm at 3.41 eV, but from 4.51 to 4.66 eV none does, and only at 5.06 eV do they all. The first polarisation lies at 43° from a and the last at 20° from b, 81° apart. In between, the strongest absorption falls back to 0.00 per μm, at 4.58 eV.", "Up to 10 eV, the mean ε₂, smoothed by 0.1 eV, has peaks of 0.49 at 3.6 eV, 2.2 at 5.6 eV, 2.4 at 6.1 eV and 4.9 at 7.4 eV.", "The shift exceeds the gap that it corrects, so the strength of the absorption near the edge is uncertain. Where that absorption is strong, the index is uncertain too, even at long wavelengths. In a magnet one shift for all transitions is crude, and those within an ion's own shell, which colour many such crystals, are missing. Local fields, which are strong in a molecule or a molecular ion, would lower the index most along its bonds, and can halve the birefringence, though they hardly changed a carbonate's.", "A weaker band lies below the main absorption, and the onset at 1 per μm may be either's.", "The remaining notes are on the crystal's structure and ground state.", "Its volume ends 5% smaller than in the measured structure from which it began. The calculation leaves out thermal and zero-point expansion."]}, "run_times": {"this_property": ["HSE06 single point with band energies (56 atoms, 18 k-points, bands at 7 k-points, spin-polarised): 2.7 min on 32 vCPUs (Intel Xeon).", "r²SCAN+rVV10 single point with independent-particle optics (56 atoms, 80 k-points, 238 bands, k·p interpolation between the k-points, spin-polarised): 9.3 min on 16 vCPUs (Intel Xeon).", "r²SCAN+rVV10 single point with independent-particle optics (56 atoms, 80 k-points, 1 k-point for the optics, 73 empty bands, spin-polarised): 7.2 min on 16 vCPUs (Intel Xeon).", "Together these used 5.8 vCPU-hours."]}}